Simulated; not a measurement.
{"formula": "RbH2PO4", "space_group": "Fdd2", "property": "lattice thermal conductivity", "of": {"temperature_K": 600}, "method": {"name": "the phonons' Boltzmann equation with three-phonon, four-phonon and isotope scattering, and wave-like tunnelling between branches, on forces from r²SCAN", "program": "The DFT code, phono3py 4.13 and FourPhonon 1.3, with our own scripts for the force constants", "known_error": "In our tests near 300 K, some in PBEsol, crystals that were too anharmonic for this method or had imaginary modes came out at 0.3 to 4 times the measured value."}, "notes": ["The crystal is taken as perfectly ordered, and any mixing of its elements on one kind of site, as in a solid solution, would usually lower the conductivity, and greatly if their masses differ widely.", "An element's sites are numbered in the order in which the structure lists them.", "Wavevectors q are in the reciprocal axes of the conventional cell.", "The remaining notes are on the crystal's structure and ground state.", "The gap in r²SCAN is typically 20 to 30% too narrow, by our tests."], "caution": "Some of these results are doubtful; see the notes after them.", "structure": {"cell": {"a": 10.739, "b": 10.878, "c": 7.285}, "sites": [["Rb", "8a", 0, 0, 0], ["H", "16b", 0.0708, 0.2095, 0.6346], ["P", "8a", 0, 0, 0.5187], ["O", "16b", 0.0289, 0.3856, 0.1287], ["O", "16b", 0.1138, 0.0288, 0.3873]], "relaxed_in": "r²SCAN", "starting_structure": "a calculated one from the Materials Project"}, "values": {"conductivity_W_per_m_K": null}, "ground_state": {"method": "r²SCAN", "program": "dft", "energy_above_hull_meV_per_atom": 0, "magnetic_order": "none"}, "notes_on_the_results": {"notes": ["The conductivity isn't settled, since at 600 K the calculated widths of its phonons are on average 11.1% of their frequencies, and we trust this perturbation theory only up to 8%. Without four-phonon scattering, whose calculated rates are unsure once they are so high, the mean width would be 5.6%. The fitted force constants give no imaginary phonon.", "The solution itself came to 1.39 W/(m K), as a mean over directions. That and the figures below may be far off, and count as no values. In our tests, crystals that were too anharmonic mostly came out at 0.4 to 0.9 times their measured conductivities, but CuI at 4 times. The force constants were fitted to the forces in 86 randomly displaced supercells, with Born charges found by perturbation theory with r²SCAN.", "By direction, the solution came to 1.69 W/(m K) along a, 1.58 along b and 0.92 along c.", "The heat capacity is 2.37 MJ/(m³ K). In displacements as large as classical thermal motion's, the cubic forces are 21% of the harmonic ones. The strongest bonds set that figure, which says little of a loosely held atom. Over all the modes, most of which carry little heat, the phonons' widths are on average 11.1% of their frequencies, and would be 5.6% without four-phonon scattering. Four-phonon collisions make 26% of the scattering of those that carry the heat.", "Half of the heat is carried by phonons below 45 cm⁻¹, and nine tenths below 248, in a spectrum that reaches 2630 and whose widest gap runs from 1342 to 2450. Half is carried by free paths of over 3.8 nm, in modes that hold 1.3% of the heat capacity. Half is carried by phonons that are faster than 2.2 km/s, and half by those that live longer than 1.5 ps. These medians follow whichever modes still carry the heat, so more scattering can raise them.", "By frequency, in steps of 100 cm⁻¹ from zero, the shares of the heat are 83, 4, 3, 0, 3 and 4%, with 2% above 600. By branch, counted from the lowest at each wavevector, the first 6 carry 29, 26, 18, 4, 3 and 2%, and the other 42 together 18%.", "These are the 8 modes with the largest shares of the heat on this mesh of 700 wavevectors, each with its number of equivalent wavevectors, its frequency, speed and lifetime, and their joint share: branch 3 at q = (1/5, 1/5, 1/7), ×8, 47 cm⁻¹, 4.0 km/s, 2.2 ps, 2.1%; branch 1 at q = (1/5, 1/5, 1/7), ×8, 17 cm⁻¹, 1.9 km/s, 9.3 ps, 1.9%; branch 3 at q = (1/5, 0, 1/7), ×4, 35 cm⁻¹, 3.8 km/s, 3.9 ps, 1.9%; branch 2 at q = (0, 0, 1/7), ×2, 14 cm⁻¹, 2.0 km/s, 22 ps, 1.8%; branch 1 at q = (1/5, 1/5, 0), ×4, 6 cm⁻¹, 1.8 km/s, 16 ps, 1.8%; branch 1 at q = (0, 1/5, 0), ×2, 9 cm⁻¹, 2.4 km/s, 17 ps, 1.7%; branch 3 at q = (0, 1/5, 1/7), ×4, 34 cm⁻¹, 3.6 km/s, 3.6 ps, 1.6%; branch 2 at q = (0, 1/5, 1/7), ×4, 26 cm⁻¹, 3.3 km/s, 4.1 ps, 1.5%. The modes nearest Γ also stand for the longer waves that the mesh misses, so their shares, and those of the lowest frequencies, depend on the mesh. The four-phonon rates are sampled at random, so the lifetime and share of a mode that is scattered mostly that way can be far off.", "It would be 16% higher without four-phonon scattering, the same with one isotope of each element, and the same by relaxation times. Tunnelling between modes gives 62% of it, or 0.86 W/(m K), which is left out of the shares of the heat above. Our own correction for the longest sound waves, which phono3py's mesh samples poorly, gives 4% of the conductivity. In grains of 100 nm, whose walls scatter every phonon, it is 1.35 W/(m K), or 97% as much. That includes 0.86 W/(m K) of tunnelling, which was calculated again with the walls' scattering added to the modes' widths. Of the heat in those grains, tunnelling aside, half is carried below 47 cm⁻¹ and nine tenths below 394, and the lowest three branches carry 71%. With tunnelling, the conductivity within such a grain is 1.64 W/(m K) along a, 1.54 along b and 0.87 along c. Tunnelling isn't calculated again for the mean values without four-phonon scattering and with one isotope of each element, but is held at 0.86 W/(m K).", "By the fitted force constants, the lowest optical mode at Γ is 76 cm⁻¹, moving the atoms mostly along b, with 96% of its kinetic energy on Rb; and the lowest mode of the waves that double the cell, at the zone-boundary point q = (0, 0, 1), is 36 cm⁻¹, with 53% of its kinetic energy on Rb, 32% on O (16% on O2 and 16% on O1) and 14% on P. Under 40 cm⁻¹ the fit can be off by tens of cm⁻¹, and can hide a weak instability. A mode can be low because its atoms are heavy, so these shares needn't show which atom is held most loosely.", "At 600 K its phonons are strongly damped. Heat then also shifts their frequencies, which is left out, and can change the value by a third or more. Hydrogen's zero-point motion is large, and its effect on the force constants is left out. In our test, r²SCAN gave LiH 1.5 times its measured conductivity, and NaH 3 times a pressed pellet's.", "A separate calculation of its harmonic spectrum, by frozen waves, found no imaginary mode at its own wavevectors."]}, "run_times": {"this_property": ["Drawing of randomly displaced supercells: 2 s on 4 vCPUs (AMD EPYC).", "r²SCAN single point, 54 runs: from 7 s (80 atoms, 4 k-points) to 13 s (80 atoms, 9 k-points) on 16 vCPUs (AMD EPYC), summing to 7.7 min.", "r²SCAN single point, 36 runs: from 10 s (64 atoms, 2 k-points) to 20 s (64 atoms, 4 k-points) on 4 vCPUs (AMD EPYC), summing to 9.2 min.", "r²SCAN DFPT permittivity and Born charges with their ground state (16 atoms, 45 k-points, further k-points of its own for the field's response): 12 s on 16 vCPUs (AMD EPYC).", "phono3py and FourPhonon, phonon Boltzmann transport with three-phonon scattering and randomly sampled four-phonon processes, after a fit of force constants to given forces (16 atoms, 700 three-phonon q-points): 8.3 min on 16 vCPUs (AMD EPYC).", "Together these used 4.9 vCPU-hours."]}}